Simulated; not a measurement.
{"formula": "PbHg2ZnF8", "space_group": "P2/m", "property": "spin–orbit splittings at the band edges", "method": {"name": "r²SCAN with spin–orbit coupling", "program": "dft", "known_error": "In our tests on 11 semiconductors with no atom heavier than tellurium, r²SCAN's split-off energies were typically 5% under the measured ones (in Carrier and Wei, arXiv:cond-mat/0403409), while its gaps are usually too narrow, and its spin splittings have had only one test against measurement (Sakano et al., arXiv:1205.3005)."}, "notes": ["The bands, and so the gap, were made self-consistent with spin–orbit coupling, with no atom moved.", "The crystal has an inversion, which with time reversal keeps every level twofold, so no band's spins are split.", "Coordinates of k are in the reciprocal axes of the conventional cell.", "The remaining notes are on the crystal's structure and ground state.", "Without spin–orbit coupling, the gap in r²SCAN of a halide of Tl or Pb is typically about 10% too narrow."], "structure": {"cell": {"a": 4.301, "b": 7.451, "c": 5.393, "beta": 92.08}, "sites": [["Pb", "1a", 0, 0, 0], ["Hg", "2l", 0.5, 0.2654, 0.5], ["Zn", "1b", 0, 0.5, 0], ["F", "2m", 0.4835, 0, 0.2568], ["F", "2n", 0.387, 0.5, 0.2272], ["F", "4o", 0.0909, 0.2844, 0.7645]], "relaxed_in": "r²SCAN", "starting_structure": "a calculated one from the Alexandria database"}, "values": {"r²SCAN_gap_without_the_coupling_eV": 2.58, "r²SCAN_gap_with_the_coupling_eV": 2.57, "valence_top_at": "zone-boundary point k = (0.5, 0, −0.5)", "conduction_bottom_at": "Γ", "valence_spin_splitting_meV": 0, "valence_spin_splitting_coefficient_α_eV_Å": 0, "conduction_spin_splitting_meV": 0, "conduction_spin_splitting_coefficient_α_eV_Å": 0}, "ground_state": {"method": "r²SCAN", "program": "dft", "energy_above_hull_meV_per_atom": 53, "magnetic_order": "none"}, "notes_on_the_results": {"notes": ["Without the coupling, neither edge is a threefold level that lies clear of the other bands, so no split-off energy is given."]}, "run_times": {"this_property": ["r²SCAN+SOC single point with band energies (12 atoms, 60 k-points, with a search for the band edges over many further k-points): 8 s on 16 vCPUs (Intel Xeon)."]}}